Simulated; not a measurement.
{"formula": "Mg15Fe", "space_group": "P-6m2", "property": "relaxed structure and formation energy", "method": {"name": "r²SCAN", "program": "dft", "known_error": "On magnetic metals in our tests, it missed measured formation enthalpies by 0.08 eV per atom and volumes by 2% on average. Its competing phases and elements may have used any of our builds. Put on one zero, their energies agreed within 0.13 meV per atom in nine of ten, but about one magnetic run in fifty ended in another state."}, "notes": ["A learned potential took the relaxation's first steps, and DFT finished it. No distortion of lower symmetry was looked for, except any that an order of spins or orbitals brings, so the crystal may be unstable against one.", "The hull is built from a list of measured and predicted phases of these elements, in the same method. Most of those were relaxed by a learned potential and then loosely by DFT, which in a few left the potential's cell as it was.", "In our tests the cohesive energies of 22 transition metals missed by 0.4 eV per atom on average, and a compound carries its elements' errors in proportion.", "The states at the Fermi level are averaged over about 0.1 eV.", "A label such as Mg1 counts that element's sites, in the structure's order.", "Our list of phases has no other structure of this formula, so none was compared.", "The relaxed crystal is itself among the listed phases, one from the Materials Project.", "r²SCAN puts the magnetic metals Cr, Fe and Co too low in energy beside many of their compounds, so one that has been made can seem unstable, most of all where that element is among its competing phases. In our tests, the formation energies of CoSb, Co₂P, Zr₂Co, HfCo₂, FeGe, FeSi and Cr₃Si lay about 0.1 to 0.2 eV per atom above measured ones, but those of Pt's alloys with Cr or Fe (CrPt₃, FePt, FePt₃ and Fe₃Pt) lay about as far below.", "r²SCAN can give a metal moments that are too large, or that the real one lacks, and can choose the wrong order."], "values": {"formation_energy_eV_per_atom": 0.075, "energy_above_hull_meV_per_atom": 75, "cohesive_energy_eV_per_atom": 1.82, "band_gap_eV": 0.0, "states_at_fermi_level_per_eV_per_atom": 0.47, "unenhanced_sommerfeld_coefficient_mJ_per_K2_per_mol_of_atoms": 1.12, "density_g_per_cm3": 2.02, "volume_Å3_per_atom": 21.61, "magnetic_order": "antiferromagnetic", "kind_of_order_is_decided_in_this_method": true, "net_moment_μB_per_formula_unit": 0.0, "dimensions_of_bonding": 3, "is_polar": false, "nearest_neighbours_Å": {"Mg–Fe": 3.02, "Mg–Mg": 3.07}, "neighbours": {"Mg1": "12 Mg (6 at 3.14 and 6 at 3.15 Å) [anticuboctahedron]", "Mg2": "12 Mg (3 at 3.10, 3 at 3.13 and 6 at 3.14 Å) [anticuboctahedron]", "Mg3": "12 Mg at 3.10 to 3.18 Å [anticuboctahedron]", "Mg4": "10 Mg at 3.07 to 3.17 Å and 2 Fe at 3.14 Å [anticuboctahedron]", "Mg5": "1 Fe at 3.02 Å and 11 Mg at 3.07 to 3.21 Å [anticuboctahedron]", "Fe": "12 Mg (6 at 3.02 and 6 at 3.14 Å) [anticuboctahedron]"}, "lowest_mixture_of_other_formulas": [{"formula": "Mg", "share_of_atoms": 0.938}, {"formula": "Fe", "share_of_atoms": 0.062}], "energy_above_that_mixture_meV_per_atom": 75}, "structure": {"cell": {"a": 6.284, "c": 10.111}, "sites": [["Mg", "1a", 0, 0, 0], ["Mg", "2h", "1/3", "2/3", 0.2472], ["Mg", "3j", 0.5012, 0.4988, 0], ["Mg", "3k", 0.4987, 0.5013, 0.5], ["Mg", "6n", 0.8371, 0.1629, 0.2577], ["Fe", "1b", 0, 0, 0.5]], "relaxed_in": "r²SCAN", "before_relaxation": {"source": "a calculated one from the Alexandria database", "space_group": "P-6m2", "cell": {"a": 6.257, "c": 10.216}, "sites": [["Mg", "1a", 0, 0, 0], ["Mg", "2h", "1/3", "2/3", 0.2465], ["Mg", "3j", 0.5021, 0.4979, 0], ["Mg", "3k", 0.4978, 0.5022, 0.5], ["Mg", "6n", 0.838, 0.162, 0.2623], ["Fe", "1b", 0, 0, 0.5]]}}, "notes_on_the_results": {"notes": ["The formation energy is relative to hcp Mg and ferromagnetic bcc Fe."]}, "run_times": {"relaxation_and_ground_state": ["The learned potential PET-OMat, first guess at the structure, which DFT may not use (16 atoms): 9 s on 4 vCPUs (Intel Xeon).", "r²SCAN single point (16 atoms, 48 k-points, spin-polarised): 50 s on 4 vCPUs (Intel Xeon).", "r²SCAN single point, 6 runs (spin-polarised): from 36 s (16 atoms, 196 k-points, light settings) to 4.7 min (32 atoms, 98 k-points, light settings) on 16 vCPUs, summing to 11 min.", "r²SCAN relaxation, 3 runs (16 atoms, spin-polarised, 4 steps): from 81 s (144 k-points) to 3.8 min (968 k-points) on 16 vCPUs (AMD EPYC), summing to 8.5 min.", "r²SCAN single point (16 atoms, 196 k-points, light settings): 33 s on 4 vCPUs (Intel Xeon).", "r²SCAN single point, 2 runs (32 atoms, 96 k-points, spin-polarised, light settings): 48 to 53 s each on 16 vCPUs.", "r²SCAN single point with band energies (32 atoms, 484 k-points, bands at 63 k-points, spin-polarised): 4.2 min on 16 vCPUs (AMD EPYC).", "Together these used 7.0 vCPU-hours."]}}